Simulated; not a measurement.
{"formula": "Ba2In2SnBi4", "space_group": "C2/m", "property": "plasma frequency and Fermi velocity", "method": {"name": "r²SCAN+rVV10", "program": "The DFT code and BoltzTraP2 26.3.1", "known_error": "In our tests on 28 metals, its plasma frequencies missed the measured ones by 13% in the median and were mostly too high, most of all in the magnets Fe and FeSn, at 1.7 and 2.6 times the measured."}, "notes": ["BoltzTraP2 interpolated the bands from 524 irreducible k-points. The sums over the Fermi surface are at 300 K, without spin–orbit coupling. The plasma frequency is Drude's, unscreened. All electrons are taken to have one mean free path λ, which isn't calculated. Correlations that make electrons heavier are left out."], "values": {"plasma_frequency_eV": 3.49, "rms_fermi_velocity_1e5_m_per_s": 6.26, "resistivity_times_mean_free_path_1e-16_ohm_m2": 27.7, "lowest_plasma_frequency_eV": 1.9, "highest_plasma_frequency_eV": 4.56, "resistivity_times_mean_free_path_along_best_axis_1e-16_ohm_m2": 16.5, "resistivity_times_mean_free_path_along_worst_axis_1e-16_ohm_m2": 83.8}, "structure": {"cell": {"a": 17.202, "b": 5.479, "c": 6.983, "beta": 110.77}, "sites": [["Ba", "4i", 0.1312, 0, 0.6218], ["In", "4i", 0.3364, 0, 0.9843], ["Sn", "2a", 0, 0, 0], ["Bi", "4i", 0.2063, 0, 0.2108], ["Bi", "4i", 0.4893, 0, 0.7228]], "relaxed_in": "r²SCAN+rVV10", "starting_structure": "a calculated one from the Alexandria database"}, "ground_state": {"method": "r²SCAN+rVV10", "program": "dft", "energy_above_hull_meV_per_atom": 43, "magnetic_order": "none"}, "notes_on_the_results": {"notes": ["The plasma frequency is 4.56 eV along b, 3.50 at 8° from c and 1.90 at 8° from the normal to the bc plane, with a root mean square of 3.49. On their own k-mesh, these sums have 0.41 states per eV and atom at the Fermi level.", "The resistivity times λ is 16.5 × 10⁻¹⁶ Ω m² along b, 27.8 at 7° from c and 83.8 at 7° from the normal to the bc plane, with a harmonic mean of 27.7."]}, "run_times": {"this_property": ["r²SCAN+rVV10 single point with band energies, 5 runs (9 atoms, 147 k-points): from 13 s (bands at 70 k-points) to 32 s (bands at 320 k-points) on 16 vCPUs (AMD EPYC), summing to 2.0 min.", "BoltzTraP2, band interpolation and Boltzmann transport, 3 runs (9 atoms, 5 bands): from 4 s (70 irreducible k-points) to 7 s (524 irreducible k-points) on 4 vCPUs (AMD EPYC), summing to 17 s.", "Together these used 34 vCPU-minutes."]}}